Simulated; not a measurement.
{"formula": "RbGdSeS", "space_group": "R3m", "property": "magnetic ordering temperature, exchange couplings and magnons", "method": {"name": "r²SCAN+rVV10 fit to collinear orders' energies, with a classical Monte Carlo", "program": "The DFT code and UppASD 6.0.2", "known_error": "Our tests had too few crystals with such spins to give its error."}, "notes": ["These values belong to the calculated collinear order, which may well not be the real one, and another order would have others.", "The couplings are from the energies of collinear orders, with the relaxed crystal held. 14 runs were made, in cells of up to 16 atoms. The k-meshes have 24 to 49 points.", "The model leaves out anisotropy, which can hold a collinear order against a small gain.", "The Curie–Weiss temperature is much rougher than an ordering temperature, and can have the wrong sign where couplings compete.", "A coupling's neighbours are the number of such pairs that an atom of its first site has, on average.", "With the same couplings, quantum spins S would have mean-field and Curie–Weiss temperatures (S + 1)/S times as large as these classical ones.", "The model leaves out the spins' dipolar energy, which matters where they order at a few kelvin.", "The remaining notes are on the crystal's structure and ground state.", "The gap in r²SCAN+rVV10 is typically 20 to 30% too narrow, by our tests.", "r²SCAN+rVV10 can choose the wrong magnetic order, or give one to a crystal that really has none."], "caution": "Some of these results are doubtful; see the notes after them.", "values": {"neel_temperature_K": null, "mean_field_temperature_K": null, "curie_weiss_temperature_K": -11, "model_keeps_the_order": false, "magnon_bandwidth_meV": null, "mean_spins_with_what_they_induce_μB": {"Gd": 7.0}, "chief_couplings": [{"pair": "Gd–Gd", "distance_Å": 4.16, "neighbours": 6, "spins": "67% opposed", "J_meV": -0.45}, {"pair": "Gd–Gd", "distance_Å": 8.33, "neighbours": 6, "spins": "parallel", "J_meV": -0.02}]}, "structure": {"cell": {"a": 4.164, "c": 23.271}, "sites": [["Rb", "3a", 0, 0, 0], ["Gd", "3a", 0, 0, 0.4948], ["Se", "3a", 0, 0, 0.2309], ["S", "3a", 0, 0, 0.7661]], "relaxed_in": "r²SCAN+rVV10", "starting_structure": "a calculated one from the Open Quantum Materials Database"}, "ground_state": {"method": "r²SCAN+rVV10", "program": "dft", "energy_above_hull_meV_per_atom": 4, "magnetic_order": "antiferromagnetic"}, "notes_on_the_results": {"notes": ["They are fitted to E = −Σ J e·e over pairs of unit vectors, so a positive J favours parallel spins. There are 4 couplings, out to 8.3 Å, which take in those of longer bonds. Of the couplings, 2 are too small to tell from none, and taken as none. The fit misses the energies by 0.01 meV per spin, where those energies span 1.9 meV per spin. One of the orders lies 0.06 meV per spin below the calculated order.", "All of one atom's couplings add up to: Gd +0.78 meV. In such a sum each counts as positive where it favours this order. In the model, parallel spins lie 1.8 meV per spin above this order, with the structure held.", "Cooled in UppASD, the model ends in a spiral or canted state, 0.31 meV per spin below this order. That gain is 44.2% of the cooled state's energy. In that state the Gd–Gd pairs at 4.16 Å that are parallel in this order have a mean cosine of −0.50, and the Gd–Gd pairs at 4.16 Å that are opposed in this order have a mean cosine of −0.50.", "In a classical Monte Carlo (UppASD) the cooled state orders at 1.8 K, against 5.4 K in mean field. Since that state isn't the collinear order that was calculated, neither of its temperatures is given as a value. In one direction its order has next to no stiffness, since its layers or chains are hardly coupled or since couplings cancel, and a lone layer or chain of such spins never quite orders. So the Monte Carlo's figure is only an estimate: the temperature at which the order spreads across the finite sample that was simulated, or across one of its layers. Whether and where the real crystal orders would depend on its anisotropy and on quantum fluctuations, which are left out."]}, "run_times": {"this_property": ["r²SCAN+rVV10 single point, 6 runs (8 atoms, spin-polarised): from 14 s to 24 s (both of those: 36 k-points) on 4 vCPUs (Intel Xeon), summing to 1.8 min.", "r²SCAN+rVV10 single point, 8 runs (16 atoms, 24 k-points, spin-polarised): 9 to 20 s each on 16 vCPUs (Intel Xeon), summing to 1.7 min.", "UppASD, classical Heisenberg Monte Carlo temperature scan with the model's ground state (2 spins and 12 couplings per cell, supercells of some thousands of spins): 46 s on 16 vCPUs (Intel Xeon).", "Together these used 47 vCPU-minutes."]}}